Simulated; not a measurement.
{"formula": "GaAl", "space_group": "I4_1/amd", "property": "plasma frequency and Fermi velocity", "method": {"name": "r²SCAN", "program": "The DFT code and BoltzTraP2 26.3.1", "known_error": "In our tests on 28 metals, its plasma frequencies missed the measured ones by 13% in the median and were mostly too high, most of all in the magnets Fe and FeSn, at 1.7 and 2.6 times the measured."}, "notes": ["BoltzTraP2 interpolated the bands from 278 irreducible k-points. The sums over the Fermi surface are at 300 K, without spin–orbit coupling. The plasma frequency is Drude's, unscreened. All electrons are taken to have one mean free path λ, which isn't calculated. Correlations that make electrons heavier are left out."], "values": {"plasma_frequency_eV": 12.31, "rms_fermi_velocity_1e5_m_per_s": 16.2, "resistivity_times_mean_free_path_1e-16_ohm_m2": 5.45, "lowest_plasma_frequency_eV": 12.25, "highest_plasma_frequency_eV": 12.42, "resistivity_times_mean_free_path_along_best_axis_1e-16_ohm_m2": 5.26, "resistivity_times_mean_free_path_along_worst_axis_1e-16_ohm_m2": 5.54}, "structure": {"origin_choice": 2, "cell": {"a": 3.96, "c": 8.439}, "sites": [["Ga", "4a", 0, 0.75, 0.125], ["Al", "4b", 0, 0.25, 0.375]], "relaxed_in": "r²SCAN", "starting_structure": "a calculated one from the Alexandria database"}, "ground_state": {"method": "r²SCAN", "program": "dft", "energy_above_hull_meV_per_atom": 95, "magnetic_order": "none"}, "notes_on_the_results": {"notes": ["The plasma frequency is 12.25 eV in the ab plane and 12.42 along c, with a root mean square of 12.31. On their own k-mesh, these sums have 0.36 states per eV and atom at the Fermi level.", "The resistivity times λ is 5.54 × 10⁻¹⁶ Ω m² in the ab plane and 5.26 along c, with a harmonic mean of 5.45.", "The remaining notes are on the crystal's structure and ground state.", "The crystal's relaxation began in space group Fddd with 4 atoms in the primitive cell, and ended within 0.03 Å of the higher symmetry of space group I4_1/amd."]}, "run_times": {"this_property": ["r²SCAN single point with band energies, 3 runs (4 atoms, 800 k-points): from 8 s (bands at 114 k-points) to 12 s (bands at 320 k-points) on 4 vCPUs (Intel Xeon), summing to 30 s.", "BoltzTraP2, band interpolation and Boltzmann transport, 2 runs (4 atoms, 4 bands): 9 s (114 irreducible k-points) and 9 s (278 irreducible k-points) on 4 vCPUs (Intel Xeon).", "Together these used 3.2 vCPU-minutes."]}}